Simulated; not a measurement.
{"formula": "Nb3S5", "space_group": "P1", "property": "orbital make-up of the electronic states", "method": {"name": "r²SCAN, with Löwdin's projections of the states", "program": "our DFT code", "known_error": "In our tests on 61 crystals, our DFT code and VASP agreed within 0.05 eV on a centre and 1 point on a share nine times in ten, but another choice of orbitals often changes a share by 10 to 60% of itself, and typically moves a centre by 0.1 eV, or by 0.3 for an early metal's d and 0.7 for a metal's p."}, "notes": ["Our DFT code projects the states on free atoms' orbitals, made orthogonal by Löwdin's method, and our own script averages over energy, so counts and shares are approximate.", "A shell's centre is the mean energy of the middle 80% of its filled states, over all its element's atoms, and its marks are the means around their 10% and 90% points. Its count includes its share of the bonds, so a formally empty shell has one too.", "Energies are from the Fermi level, and states are counted down to −17 eV. A shell may have gaps between its marks, so its centre is a mean and needn't be a level. Weight in a distant band can pull a mark far out, and the centre too.", "Densities of states are of both spins, and are converged to about 5%, except beside narrow peaks and in dips. Those at the Fermi level are averaged over about 0.1 eV, so beside a steep edge they take in its tail.", "The rest of the states lies in shells that aren't named, such as most elements' outer s, or in no orbital, as between the atoms. Most metals' empty p shells aren't projected on, so their neighbours' counts and shares take in part of that weight."], "caution": "Some of these results are doubtful; see the notes after them.", "values": {"filled_shells": {"Nb 4d": {"electrons_per_atom": 4.1, "centre_eV": null, "lower_mark_eV": null, "upper_mark_eV": -0.9}, "S 3p": {"electrons_per_atom": 4.4, "centre_eV": -4.36, "lower_mark_eV": -6.5, "upper_mark_eV": -2.3}}, "states_at_the_fermi_level_per_eV_per_atom": 0.086, "mean_states_per_eV_per_atom_in_ranges_from_the_fermi_level": {"−1.5 to 0 eV": 0.37, "−0.3 to 0 eV": 0.044, "0 to 0.3 eV": 0.48, "0 to 1.5 eV": 0.42}, "shares_at_the_fermi_level_percent": {"Nb 4d": 74, "S 3p": 20, "the rest": 5}, "states_at_the_fermi_level_per_eV_per_atom_of_its_element": {"Nb 4d": 0.17, "S 3p": 0.028}}, "structure": {"cell": {"a": 7.903, "b": 8.895, "c": 9.233, "alpha": 93.97, "beta": 94.82, "gamma": 113.5}, "sites": [["Nb", "1a", 0, 0, 0], ["Nb", "1a", 0.0322, 0.8972, 0.5028], ["Nb", "1a", 0.1424, 0.3089, 0.6033], ["Nb", "1a", 0.234, 0.7053, 0.7025], ["Nb", "1a", 0.3404, 0.1043, 0.8012], ["Nb", "1a", 0.4364, 0.5033, 0.895], ["Nb", "1a", 0.5451, 0.9084, 0.002], ["Nb", "1a", 0.5922, 0.3946, 0.5972], ["Nb", "1a", 0.6395, 0.3035, 0.1061], ["Nb", "1a", 0.7407, 0.7069, 0.2005], ["Nb", "1a", 0.84, 0.1035, 0.2998], ["Nb", "1a", 0.9358, 0.5041, 0.4033], ["S", "1a", 0.0061, 0.0543, 0.733], ["S", "1a", 0.0451, 0.9532, 0.2487], ["S", "1a", 0.1079, 0.4531, 0.8308], ["S", "1a", 0.1325, 0.3571, 0.3421], ["S", "1a", 0.2093, 0.8547, 0.9333], ["S", "1a", 0.2298, 0.7527, 0.443], ["S", "1a", 0.3051, 0.2537, 0.0304], ["S", "1a", 0.3254, 0.1427, 0.5353], ["S", "1a", 0.4135, 0.657, 0.1258], ["S", "1a", 0.431, 0.567, 0.6347], ["S", "1a", 0.5103, 0.0508, 0.2306], ["S", "1a", 0.5321, 0.9546, 0.7403], ["S", "1a", 0.6034, 0.453, 0.3316], ["S", "1a", 0.6414, 0.3543, 0.8482], ["S", "1a", 0.7054, 0.8526, 0.4263], ["S", "1a", 0.7324, 0.7477, 0.9322], ["S", "1a", 0.806, 0.2518, 0.5299], ["S", "1a", 0.8384, 0.1701, 0.0402], ["S", "1a", 0.8998, 0.6494, 0.6337], ["S", "1a", 0.934, 0.5557, 0.1444]], "relaxed_in": "r²SCAN", "starting_structure": "a calculated one from the Materials Project"}, "ground_state": {"method": "r²SCAN", "program": "our DFT code", "energy_above_hull_meV_per_atom": 0, "magnetic_order": "none"}, "notes_on_the_results": {"notes": ["Part of Nb 4d lies far down, among the s bands, which pull its lower mark down to −9.6 eV, and can pull its centre too, which comes out at −3.74 eV, so neither is given as a value.", "Averaged over about 0.1 eV, the curve that gives the ranges' means has 0.164 at its own Fermi level, so the figures at the Fermi level depend much on how the states are smeared and sampled.", "Within 1.5 eV of the Fermi level the density of states, per eV and atom and averaged over about 0.1 eV, is highest (0.66) at −1.20 eV. It stays above half of that from −1.63 to −0.68 eV, which reaches beyond those 1.5 eV. Within 1.5 eV of the Fermi level it is lowest (0.044) at −0.15 eV.", "The remaining notes are on the crystal's structure and ground state.", "The ground state's bands, in r²SCAN, touch or overlap only slightly, and that functional can close a real gap."]}, "run_times": {"this_property": ["Our DFT code, r²SCAN single point with density of states (32 atoms, 100 k-points, 576-point k-mesh for the density of states): 12 min on 16 vCPUs (AMD EPYC)."]}}